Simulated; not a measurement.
{"formula": "Ba3BiAs", "space_group": "P2_1/c", "property": "spin–orbit splittings at the band edges", "method": {"name": "r²SCAN with spin–orbit coupling", "program": "dft", "known_error": "In our tests on 11 semiconductors with no atom heavier than tellurium, r²SCAN's split-off energies were typically 5% under the measured ones (in Carrier and Wei, arXiv:cond-mat/0403409), while its gaps are usually too narrow, and its spin splittings have had only one test against measurement (Sakano et al., arXiv:1205.3005)."}, "notes": ["The bands, and so the gap, were made self-consistent with spin–orbit coupling, with no atom moved.", "The crystal has an inversion, which with time reversal keeps every level twofold, so no band's spins are split.", "Coordinates of k are in the reciprocal axes of the conventional cell."], "caution": "The crystal's structure or ground state is in some doubt; see the notes after the results.", "values": {"r²SCAN_gap_without_the_coupling_eV": 0.82, "r²SCAN_gap_with_the_coupling_eV": 0.76, "valence_top_at": "near k = (0.37, 0, −0.42)", "conduction_bottom_at": "Γ", "valence_spin_splitting_meV": 0, "valence_spin_splitting_coefficient_α_eV_Å": 0, "conduction_spin_splitting_meV": 0, "conduction_spin_splitting_coefficient_α_eV_Å": 0}, "structure": {"cell": {"a": 9.82, "b": 9.118, "c": 9.436, "beta": 100.56}, "sites": [["Ba", "4e", 0.0471, -0.0019, 0.2195], ["Ba", "4e", 0.2622, 0.6112, 0.0801], ["Ba", "4e", 0.3715, 0.2076, 0.9773], ["Bi", "4e", 0.4066, 0.5647, 0.7623], ["As", "4e", 0.0643, 0.2153, 0.5178]], "relaxed_in": "r²SCAN+rVV10", "starting_structure": "a calculated one from the Alexandria database"}, "ground_state": {"method": "r²SCAN+rVV10", "program": "dft", "energy_above_hull_meV_per_atom": 36, "magnetic_order": "none"}, "notes_on_the_results": {"notes": ["Without the coupling, neither edge is a threefold level that lies clear of the other bands, so no split-off energy is given.", "The remaining notes are on the crystal's structure and ground state.", "The crystal lies 36 meV per atom above another structure of this formula, one from our own calculations in space group Pnma.", "Spin–orbit coupling narrows the gap in r²SCAN+rVV10 little, if at all. In our tests on such compounds of Pb, Bi or Po, that gap was typically 20 to 30% narrower than HSE06's, which may itself be too wide."]}, "run_times": {"this_property": ["r²SCAN single point, 2 runs (20 atoms): 23 s (12 k-points) and 31 s (54 k-points) on 4 vCPUs (Intel Xeon).", "r²SCAN single point with band energies, 2 runs (20 atoms, 36 k-points): 39 s (bands at 21 k-points) and 90 s (bands at 87 k-points) on 4 vCPUs (AMD EPYC 9R45).", "r²SCAN+SOC single point with band energies (20 atoms, 3×3×3 k-mesh, with a search for the band edges over many further k-points): 53 s on 16 vCPUs (AMD EPYC).", "Together these used 26 vCPU-minutes."]}}